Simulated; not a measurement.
{"formula": "Fe2V4O13", "space_group": "P2_1/c", "property": "refractive index and optical absorption", "method": {"name": "r²SCAN+U by independent particles, moved to HSE06's gap, without excitons, local fields, phonons or spin–orbit coupling", "program": "dft", "known_error": "We have no test on magnets, and in our tests on 54 other crystals with direct gaps over 1.2 eV, it missed the refractive index measured below the gap by 3% on average."}, "notes": ["In a magnet one shift for all transitions is crude, and those within an ion's own shell, which colour many such crystals, are missing.", "The onsets share the error of HSE06's gap. In our tests on 44 magnetic insulators of 3d metals, HSE06 missed the measured gap, mostly an edge of absorption, by 0.7 eV on average, and was usually too wide.", "Coordinates of k are in the reciprocal axes of the conventional cell.", "The remaining notes are on the crystal's structure and ground state.", "In our tests on oxides, the gap in r²SCAN with a U missed measured ones by 0.5 eV on average, and was about as often too wide as too narrow.", "r²SCAN+U can choose the wrong magnetic order, or give one to a crystal that really has none."], "structure": {"cell": {"a": 8.359, "b": 9.421, "c": 14.614, "beta": 102.63}, "sites": [["Fe", "4e", 0.193, 0.0006, 0.0073], ["Fe", "4e", 0.3052, 0.0011, 0.4837], ["V", "4e", 0.0418, 0.7097, 0.0919], ["V", "4e", 0.1405, 0.7405, 0.8239], ["V", "4e", 0.2538, 0.2237, 0.6721], ["V", "4e", 0.4683, 0.2134, 0.9057], ["O", "4e", 0.0084, 0.6178, 0.5464], ["O", "4e", 0.0571, 0.1668, 0.6845], ["O", "4e", 0.1386, 0.6157, 0.0243], ["O", "4e", 0.1414, 0.1371, 0.4116], ["O", "4e", 0.1602, 0.6155, 0.3902], ["O", "4e", 0.1579, 0.7136, 0.2093], ["O", "4e", 0.2326, 0.1156, 0.125], ["O", "4e", 0.28, 0.6196, 0.8702], ["O", "4e", 0.319, 0.1128, 0.6006], ["O", "4e", 0.3469, 0.6399, 0.5763], ["O", "4e", 0.3496, 0.116, 0.9588], ["O", "4e", 0.3872, 0.2245, 0.7834], ["O", "4e", 0.493, 0.1151, 0.4527]], "relaxed_in": "r²SCAN+U (U = 2.5 eV on Fe and 1 eV on V)", "starting_structure": "a measured one from the Crystallography Open Database"}, "values": {"refractive_index_at_long_wavelengths": 2.07, "electronic_permittivity": 4.3, "refractive_index_at_589_nm": 2.17, "refractive_index_at_589_nm_by_polarisation": {"at 42° from c": 2.15, "at 30° from a": 2.16, "along b": 2.19}, "birefringence_at_long_wavelengths": 0.044, "birefringence_at_589_nm": 0.045, "abbe_number": 15, "onset_of_direct_absorption_at_1_per_μm_eV": 3.7, "onset_above_band_gap_eV": 0.11, "onset_of_direct_absorption_at_10_per_μm_eV": 3.99, "direct_absorption_at_589_nm_per_μm": 0, "efficiency_of_an_ideal_solar_cell_0.5_μm_thick_by_direct_absorption_percent": 0.6}, "ground_state": {"method": "r²SCAN+U", "program": "dft", "energy_above_hull_meV_per_atom": 0, "magnetic_order": "antiferromagnetic"}, "notes_on_the_results": {"notes": ["Every transition is moved up by 0.99 eV, which makes the least direct gap 3.62 eV, as in HSE06. The band gap in HSE06 is 3.59 eV, and without phonons nothing is absorbed between the two.", "The transition across r²SCAN+U's least direct gap, at a point near k = (0.5, 0.14, 0), is forbidden or nearly so: its Kane energy 2|p|²/m is under 0.01 eV. The first transition at that point whose mean Kane energy is 1 eV or more lies 0.92 eV higher.", "The polarisations' onsets lie close together: their spread, from where one reaches 1 per μm to where all do, is 0.03 eV.", "Up to 11 eV, the mean ε₂, smoothed by 0.1 eV, has peaks of 6.0 at 5.4 eV and 4.5 at 7.6 eV."]}, "run_times": {"this_property": ["HSE06 single point with band energies (76 atoms, 4 k-points, bands at 3 k-points, spin-polarised): 3.2 min on 32 vCPUs (AMD EPYC).", "r²SCAN+U single point with independent-particle optics (76 atoms, 36 k-points, 678 bands, k·p interpolation between the k-points, spin-polarised): 11 min on 16 vCPUs (AMD EPYC).", "r²SCAN+U single point with independent-particle optics (76 atoms, 36 k-points, 1 k-point for the optics, 240 empty bands, spin-polarised): 19 min on 16 vCPUs (AMD EPYC).", "Together these used 9.7 vCPU-hours."]}}